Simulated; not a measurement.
{"formula": "Ca2Si", "space_group": "Pnma", "property": "phonon spectrum", "method": {"name": "harmonic phonons by finite displacements in r²SCAN", "program": "The DFT code for the forces and phonopy 4.13 for the interpolation, with our own scripts for the force constants and sums", "known_error": "In our tests of r²SCAN on insulators without moments, the highest optical frequency at Γ, without any longitudinal shift, was typically 1.3% from the measured one (91 crystals) and the entropy at 298 K 1.2% (62), with nine in ten within about 6 and 4%, but one soft polar mode was 30% too low."}, "notes": ["The force constants are from frozen waves at 9 distinct wavevectors, on a superlattice that is at least 18 Å across.", "The LO–TO splitting is from Born charges and ε∞ found by perturbation theory with r²SCAN.", "The optical frequencies at Γ are without the shift of the longitudinal modes.", "The sums over the modes are given whether or not the crystal survives to each temperature, and leave out anharmonicity and thermal expansion.", "An instability between the calculated wavevectors could be missed, as could a weak one to a uniform strain.", "The Debye temperature is that of a Debye spectrum with the same mean frequency, and can lie far from the usual one, which rests on the sound waves.", "The dispersion's lines are in the reciprocal axes of the conventional cell, and run from Γ up to the wave that doubles the primitive cell. A point with * is interpolated, which is least sure for the lowest branches, and can make a real mode imaginary. At ζ = 0 the longitudinal modes have their shift for that direction.", "Wavevectors q are in the reciprocal axes of the conventional cell."], "structure": {"cell": {"a": 7.619, "b": 4.815, "c": 9.007}, "sites": [["Ca", "4c", 0.0194, 0.25, 0.1776], ["Ca", "4c", 0.1537, 0.25, 0.5751], ["Si", "4c", 0.2534, 0.25, 0.8958]], "relaxed_in": "r²SCAN", "starting_structure": "a calculated one from the Materials Project"}, "values": {"has_imaginary_modes": false, "highest_frequency_cm-1": 303, "optical_frequencies_at_gamma_cm-1": [94, 94, 105, 107, 107, 117, 129, 131, 139, 147, 152, 157, 157, 161, 168, 174, 178, 192, 193, 199, 205, 205, 213, 215, 224, 238, 239, 243, 246, 253, 256, 266, 270], "highest_longitudinal_frequency_at_gamma_cm-1": 303, "frequencies_at_zone_boundary_cm-1": {"q = (0, 0, 1/2)": [55, 55, 58, 58, 97, 97, 119, 119, 131, 131, 134, 134, 137, 137, 159, 159, 171, 171, 177, 177, 182, 182, 199, 199, 208, 208, 220, 220, 238, 238, 245, 245, 258, 258, 296, 296], "q = (1/2, 0, 0)": [60, 60, 79, 79, 82, 82, 108, 108, 126, 126, 132, 132, 142, 142, 146, 146, 155, 155, 174, 174, 183, 183, 208, 208, 232, 232, 239, 239, 243, 243, 244, 244, 258, 258, 267, 267], "q = (1/2, 1/2, 0)": [63, 63, 63, 63, 114, 114, 114, 114, 126, 126, 126, 126, 144, 144, 144, 144, 174, 174, 174, 174, 205, 205, 205, 205, 220, 220, 220, 220, 251, 251, 251, 251, 258, 258, 258, 258], "q = (1/2, 0, 1/2)": [68, 68, 90, 90, 94, 94, 100, 100, 121, 121, 132, 132, 146, 146, 160, 160, 162, 162, 173, 173, 180, 180, 190, 190, 213, 213, 227, 227, 239, 239, 243, 243, 269, 269, 284, 284], "q = (1/2, 1/2, 1/2)": [71, 71, 71, 71, 108, 108, 108, 108, 123, 123, 123, 123, 149, 149, 149, 149, 172, 172, 172, 172, 203, 203, 203, 203, 224, 224, 224, 224, 244, 244, 244, 244, 261, 261, 261, 261], "q = (0, 1/2, 1/2)": [78, 78, 88, 88, 108, 108, 115, 115, 121, 121, 127, 127, 150, 150, 152, 152, 179, 179, 181, 181, 193, 193, 195, 195, 212, 212, 217, 217, 246, 246, 251, 251, 254, 254, 270, 270], "q = (0, 1/2, 0)": [79, 79, 97, 97, 101, 101, 104, 104, 115, 115, 134, 134, 150, 150, 165, 165, 177, 177, 181, 181, 187, 187, 203, 203, 208, 208, 228, 228, 238, 238, 250, 250, 257, 257, 267, 267]}, "dispersion_cm-1": {"(ζ, 0, 0)": {"ζ = 0": [0, 0, 0, 94, 94, 107, 107, 109, 117, 129, 131, 139, 147, 152, 157, 161, 162, 168, 174, 178, 193, 199, 204, 205, 213, 215, 224, 238, 239, 243, 246, 251, 253, 256, 270, 274], "ζ = 1/4*": [32, 45, 50, 87, 88, 96, 108, 114, 119, 123, 130, 134, 148, 151, 153, 154, 160, 166, 170, 177, 183, 189, 206, 206, 221, 223, 238, 239, 239, 244, 245, 248, 255, 258, 267, 272], "ζ = 1/2": [60, 60, 79, 79, 82, 82, 108, 108, 126, 126, 132, 132, 142, 142, 146, 146, 155, 155, 174, 174, 183, 183, 208, 208, 232, 232, 239, 239, 243, 243, 244, 244, 258, 258, 267, 267]}, "(0, ζ, 0)": {"ζ = 0": [0, 0, 0, 94, 94, 105, 107, 107, 117, 129, 131, 139, 147, 152, 157, 161, 168, 174, 178, 182, 192, 193, 199, 205, 205, 213, 215, 224, 238, 243, 246, 253, 256, 266, 270, 292], "ζ = 1/4*": [57, 66, 87, 87, 89, 104, 104, 105, 115, 126, 134, 139, 144, 150, 155, 166, 176, 179, 180, 185, 187, 198, 203, 205, 205, 206, 211, 217, 242, 244, 248, 255, 256, 261, 267, 284], "ζ = 1/2": [79, 79, 97, 97, 101, 101, 104, 104, 115, 115, 134, 134, 150, 150, 165, 165, 177, 177, 181, 181, 187, 187, 203, 203, 208, 208, 228, 228, 238, 238, 250, 250, 257, 257, 267, 267]}, "(0, 0, ζ)": {"ζ = 0": [0, 0, 0, 94, 99, 105, 107, 107, 117, 129, 131, 139, 147, 152, 157, 157, 161, 168, 178, 182, 192, 193, 205, 205, 207, 213, 215, 224, 238, 239, 243, 246, 256, 266, 270, 303], "ζ = 1/4*": [28, 29, 53, 79, 85, 105, 112, 119, 126, 132, 132, 138, 144, 145, 152, 164, 165, 171, 176, 176, 187, 193, 193, 206, 207, 211, 219, 225, 238, 239, 244, 246, 256, 259, 285, 301], "ζ = 1/2": [55, 55, 58, 58, 97, 97, 119, 119, 131, 131, 134, 134, 137, 137, 159, 159, 171, 171, 177, 177, 182, 182, 199, 199, 208, 208, 220, 220, 238, 238, 245, 245, 258, 258, 296, 296]}}, "density_of_states": {"bin_width_cm-1": 20, "percent_of_modes": [0, 0, 2, 5, 6, 10, 10, 9, 12, 7, 12, 5, 15, 5, 2, 0]}, "mean_frequency_cm-1": 173, "mean_frequency_by_element_cm-1": {"Ca": 156, "Si": 206}, "debye_temperature_of_the_mean_frequency_K": 331, "widest_gap_cm-1": 0, "zero_point_energy_meV_per_atom": 32.1, "vibrational_free_energy_meV_per_atom": {"50 K": 32, "100 K": 28, "200 K": 11, "298 K": -18, "600 K": -148, "1000 K": -380}, "vibrational_entropy_J_per_K_mol_atoms": {"50 K": 2.7, "100 K": 10.1, "200 K": 23.3, "298 K": 32.3, "600 K": 49.2, "1000 K": 61.8}, "isochoric_heat_capacity_J_per_K_mol_atoms": {"50 K": 6.3, "100 K": 15.3, "200 K": 21.7, "298 K": 23.4, "600 K": 24.5, "1000 K": 24.8}, "isochoric_specific_heat_at_298_K_J_per_g_K": 0.649, "mean_on_site_force_constant_N_per_m": {"Ca": 65, "Si": 76}, "rms_displacement_along_one_axis_at_298_K_Å": {"Ca": 0.117, "Si": 0.107}, "rms_displacement_along_one_axis_at_0_K_Å": {"Ca": 0.057, "Si": 0.058}, "rms_displacement_by_axis_at_298_K_Å": {"Ca": {"a": 0.12, "b": 0.117, "c": 0.113}, "Si": {"a": 0.114, "b": 0.102, "c": 0.104}}}, "ground_state": {"method": "r²SCAN", "program": "dft", "energy_above_hull_meV_per_atom": 0, "magnetic_order": "none"}, "notes_on_the_results": {"notes": ["The zone's boundary is listed only where a wave doubles the cell. The softest mode there has 75% of its kinetic energy on Ca and 25% on Si, and moves the atoms mostly along b. Ca moves furthest.", "The spectrum has no gap wider than 6 cm⁻¹.", "The remaining notes are on the crystal's structure and ground state.", "At its size, the gap in r²SCAN is typically 20 to 40% too narrow, by our tests, and can be under half the real one."]}, "run_times": {"this_property": ["r²SCAN single point (12 atoms, 256 k-points): 53 s on 4 vCPUs (Intel Xeon).", "r²SCAN single point, 68 runs: from 22 s (12 atoms, 256 k-points) to 3.4 min (48 atoms, 64 k-points) on 16 vCPUs, summing to 94 min.", "r²SCAN DFPT permittivity and Born charges with their ground state (12 atoms, 120 k-points, further k-points of its own for the field's response): 69 s on 16 vCPUs (AMD EPYC).", "phonopy, phonon spectrum and thermal properties from given force constants (12 atoms): 3 s on 4 vCPUs (Intel Xeon).", "phonopy, phonon density of states from given force constants (12 atoms): 1 s on 4 vCPUs (Intel Xeon).", "phonopy, phonon dispersion from given force constants (12 atoms): 1 s on 4 vCPUs (Intel Xeon).", "Together these used 26 vCPU-hours."]}}